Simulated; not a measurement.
{"formula": "BiSc6Se3S2", "space_group": "C2/m", "property": "plasma frequency and Fermi velocity", "method": {"name": "r²SCAN", "program": "The DFT code and BoltzTraP2 26.3.1", "known_error": "In our tests on 28 metals, its plasma frequencies missed the measured ones by 13% in the median and were mostly too high, most of all in the magnets Fe and FeSn, at 1.7 and 2.6 times the measured."}, "notes": ["BoltzTraP2 interpolated the bands from 1897 irreducible k-points. The sums over the Fermi surface are at 300 K, without spin–orbit coupling. The plasma frequency is Drude's, unscreened. All electrons are taken to have one mean free path λ, which isn't calculated. Correlations that make electrons heavier are left out."], "structure": {"cell": {"a": 16.896, "b": 3.87, "c": 7.784, "beta": 103.54}, "sites": [["Bi", "2a", 0, 0, 0], ["Sc", "4i", 0.1743, 0, 0.5705], ["Sc", "4i", 0.1763, 0, 0.1209], ["Sc", "4i", 0.4877, 0, 0.7247], ["Se", "2c", 0, 0, 0.5], ["Se", "4i", 0.3375, 0, 0.1658], ["S", "4i", 0.3307, 0, 0.6586]], "relaxed_in": "r²SCAN", "starting_structure": "a calculated one from the Alexandria database"}, "values": {"plasma_frequency_eV": 2.61, "rms_fermi_velocity_1e5_m_per_s": 3.48, "resistivity_times_mean_free_path_1e-16_ohm_m2": 28.0, "lowest_plasma_frequency_eV": 1.88, "highest_plasma_frequency_eV": 3.6, "resistivity_times_mean_free_path_along_best_axis_1e-16_ohm_m2": 17.0, "resistivity_times_mean_free_path_along_worst_axis_1e-16_ohm_m2": 48.5}, "ground_state": {"method": "r²SCAN", "program": "dft", "energy_above_hull_meV_per_atom": 90, "magnetic_order": "none"}, "notes_on_the_results": {"notes": ["The plasma frequency is 3.60 eV along b, 2.00 along a and 1.88 normal to the ab plane, with a root mean square of 2.61. On their own k-mesh, these sums have 0.44 states per eV and atom at the Fermi level.", "The resistivity times λ is 17.0 × 10⁻¹⁶ Ω m² along b, 36.3 along a and 48.5 normal to the ab plane, with a harmonic mean of 28.0."]}, "run_times": {"this_property": ["r²SCAN single point with band energies, 7 runs (12 atoms, 200 k-points): from 12 s (bands at 86 k-points) to 48 s (bands at 1,897 k-points) on 16 vCPUs (AMD EPYC), summing to 2.8 min.", "BoltzTraP2, band interpolation and Boltzmann transport, 4 runs (12 atoms, 7 bands): from 3 s (86 irreducible k-points) to 15 s (1,897 irreducible k-points) on 4 vCPUs (Intel Xeon), summing to 24 s.", "Together these used 46 vCPU-minutes."]}}